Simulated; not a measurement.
{"formula": "CrH2Br6", "space_group": "C2/c", "property": "magnetic ground state among collinear orders", "method": {"name": "r²SCAN+U+rVV10 (U = 1 eV on Cr)", "program": "dft", "known_error": "On oxides and halides with a U in our tests, it told rightly whether a magnet has a net moment or is an antiferromagnet in 158 of 184, missed measured ordered moments by 0.3 μB on average, and gave an order to 10 of 11 that really have none. Its competing phases and elements may have used any of our builds. Put on one zero, their energies agreed within 0.13 meV per atom in nine of ten, but about one magnetic run in fifty ended in another state."}, "notes": ["The moments are spins alone, and a site's is that within a sphere whose radius is about 0.4 of its atom's shortest bond.", "A label such as Br1 counts that element's sites, in the structure's order.", "In our tests on five chlorides and bromides, the gap in r²SCAN with a U was up to 1.5 eV too narrow."], "caution": "Some of these results are doubtful; see the notes after them.", "structure": {"cell": {"a": 12.979, "b": 11.839, "c": 6.323, "beta": 77.42}, "sites": [["Cr", "4e", 0, 0.0761, 0.25], ["H", "8f", 0.1442, 0.4763, 0.6443], ["Br", "8f", 0.1136, 0.0686, 0.8735], ["Br", "8f", 0.097, 0.2457, 0.3277], ["Br", "8f", 0.1378, 0.4025, 0.8283]], "relaxed_in": "r²SCAN+U+rVV10 (U = 1 eV on Cr)", "starting_structure": "a calculated one from the Alexandria database"}, "values": {"magnetic_order": "antiferromagnetic", "kind_of_order_is_decided_in_this_method": false, "net_moment_μB_per_formula_unit": 0.0, "site_moments_μB": {"Cr": [2.85, -2.85], "Br1": [0.04, -0.04], "Br2": [0.31, -0.31]}, "list_of_orders": [{"order": "the ground state's order (spins opposed in none of the Cr–Cr pairs at 3.64 Å and all at 7.75 Å)", "energy_meV_per_magnetic_atom": -0.6}, {"order": "spins opposed in none of the Cr–Cr pairs at 3.64 Å and half at 7.75 Å", "energy_meV_per_magnetic_atom": -0.4}, {"order": "parallel spins", "energy_meV_per_magnetic_atom": 0}, {"order": "spins opposed in half of the Cr–Cr pairs at 3.64 Å and none at 7.75 Å", "energy_meV_per_magnetic_atom": 3.5}, {"order": "spins opposed in all of the Cr–Cr pairs at 3.64 Å and all at 7.75 Å", "energy_meV_per_magnetic_atom": 6.8}]}, "ground_state": {"method": "r²SCAN+U+rVV10", "program": "dft", "energy_above_hull_meV_per_atom": 94}, "notes_on_the_results": {"notes": ["By their coarse meshes of k-points, the list's energies can be several meV off.", "The crystal's relaxation moved far from the starting structure.", "The magnetic order is undecided, since the lowest states are too close to rank with confidence. One of them has a net moment of 4.0 μB per formula unit, and the values are for another. Spins are parallel out to 6.32 Å, and opposed in all of the Cr–Cr pairs at 7.75 Å and in all at 8.78 Å. The spins form alternating (100) layers, 6.3 Å apart.", "This is the lowest state found from 56 collinear starts. The list's distances and energies, per Cr, are from rougher runs with fewer k-points, on one structure close to the final one. With the two compared states relaxed and with the full k-points, this state lies 0.6 meV per Cr below parallel spins. The gap depends on the order: in r²SCAN+U+rVV10 and on the same k-points, another state, with a net moment of 4.0 μB per formula unit, has a gap that is 0.06 eV narrower. Spins are opposed in none of the contacts between its Br₂ radicals and their nearest Cr atoms, at 2.48 Å. In the list, each spin on Br was started as it lies to its nearest metal spin in this state, unless it has other directions. The list leaves out further states."]}}